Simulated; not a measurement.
{"formula": "LaFeTeO6", "space_group": "P-31c", "property": "altermagnetism and spin splitting", "method": {"name": "r²SCAN+U (U = 2.5 eV on Fe)", "program": "dft", "known_error": "Its classing of a given order agreed with a second analysis for all 137 antiferromagnets in our tests, so it is as sure as the calculated order and structure."}, "notes": ["These values belong to the calculated collinear order, which may well not be the real one, and another order would have others.", "The values leave out spin–orbit coupling.", "The remaining notes are on the crystal's structure and ground state.", "In our tests on oxides, the gap in r²SCAN with a U missed measured ones by 0.5 eV on average, and was about as often too wide as too narrow.", "r²SCAN+U can choose the wrong magnetic order, or give one to a crystal that really has none."], "structure": {"cell": {"a": 5.22, "c": 10.386}, "sites": [["La", "2b", 0, 0, 0], ["Fe", "2c", "1/3", "2/3", 0.25], ["Te", "2d", "2/3", "1/3", 0.25], ["O", "12i", 0.0144, 0.379, 0.645]], "relaxed_in": "r²SCAN+U (U = 2.5 eV on Fe)", "starting_structure": "a calculated one from the Materials Project"}, "values": {"is_altermagnet": false, "largest_spin_moment_within_a_sphere_μB": 4.02}, "ground_state": {"method": "r²SCAN+U", "program": "dft", "energy_above_hull_meV_per_atom": 0, "magnetic_order": "antiferromagnetic"}, "notes_on_the_results": {"notes": ["In the calculated order, spins are opposed in 2/3 of the Fe–Fe pairs at 5.22 Å and in 1/3 at 6.00 Å. The real crystal's pattern can be another.", "It isn't an altermagnet, since a translation takes one spin's atoms to the other's, which makes the two spins' bands the same at every k-point. None of the orders that were searched is one."]}}